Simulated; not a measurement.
{"formula": "Au3AsS3", "space_group": "R3c", "property": "refractive index and optical absorption", "method": {"name": "r²SCAN by independent particles, moved to HSE06's gap, without excitons, local fields, phonons or spin–orbit coupling", "program": "dft", "known_error": "In our tests on 54 crystals with direct gaps over 1.2 eV, it missed the refractive index measured below the gap by 3% on average, while Abbe numbers were about a quarter too high, and absorption near the edge was often only half the measured."}, "notes": ["If p, d or f levels of Au form a band edge, spin–orbit coupling mixes them, which can brighten a weak or forbidden transition, though not one that parity forbids, and can shrink the spread between polarisations.", "The onsets share the error of HSE06's gap. In our tests on 150 semiconductors to which it gave 1 to 4 eV, HSE06 missed the measured gap by 0.3 eV on average, and was up to about 1 eV too narrow in ionic ones.", "Coordinates of k are in the reciprocal axes of the conventional cell.", "The remaining notes are on the crystal's structure and ground state.", "The gap in r²SCAN is typically 20 to 30% too narrow, by our tests."], "caution": "Some of these results are doubtful; see the notes after them.", "structure": {"cell": {"a": 10.879, "c": 9.099}, "sites": [["Au", "18b", 0.0421, 0.4485, 0], ["As", "6a", 0, 0, 0.1219], ["S", "18b", 0.2104, 0.0899, 0.4914]], "relaxed_in": "r²SCAN", "starting_structure": "a guess, made by putting other elements into another crystal's structure, and relaxing or resizing it with learned potentials"}, "values": {"refractive_index_at_long_wavelengths": 2.9, "electronic_permittivity": 8.39, "refractive_index_at_589_nm": 3.22, "refractive_index_at_589_nm_by_polarisation": {"across c": 3.24, "along c": 3.17}, "birefringence_at_long_wavelengths": 0.029, "birefringence_at_589_nm": 0.069, "abbe_number": null, "onset_of_direct_absorption_at_1_per_μm_eV": 2.68, "onset_above_band_gap_eV": 0.34, "onset_of_direct_absorption_at_10_per_μm_eV": 2.87, "direct_absorption_at_589_nm_per_μm": 0, "efficiency_of_an_ideal_solar_cell_0.5_μm_thick_by_direct_absorption_percent": 8.0}, "ground_state": {"method": "r²SCAN", "program": "dft", "energy_above_hull_meV_per_atom": 25, "magnetic_order": "none"}, "notes_on_the_results": {"notes": ["Every transition is moved up by 0.54 eV, which makes the least direct gap 2.58 eV, as in HSE06. The band gap in HSE06 is 2.34 eV, and without phonons nothing is absorbed between the two.", "The transition across r²SCAN's least direct gap, at a point near k = (0, 0, 0.5), is forbidden or nearly so: its Kane energy 2|p|²/m is under 0.01 eV. The first transition at that point whose mean Kane energy is 1 eV or more lies 0.26 eV higher.", "Some polarisation reaches 1 per μm at 2.66 eV, and at 2.79 eV all of them do, a spread of 0.13 eV. By axis, it is first reached at 2.66 eV across c and 2.79 eV along c.", "Up to 10 eV, the mean ε₂, smoothed by 0.1 eV, has a peak of 11 at 4.0 eV.", "The mean index rises by 0.3752 from 656 to 486 nm, for an Abbe number of 5.9, which doesn't count, since the crystal absorbs at or near those wavelengths.", "Sunlight (AM1.5G) offers 8.3 mA/cm² above the band gap of 2.34 eV, of which a film 500 nm thick on a mirror, with no reflection at its front, absorbs 4.3 by direct transitions. With only the radiative loss of a perfect absorber with that gap, a film's efficiency would be 8.0%.", "Spin–orbit coupling, which is left out, narrows the least direct gap by 0.07 eV, and may move the onsets by as much.", "The remaining notes are on the crystal's structure and ground state.", "Learned potentials relaxed some other structures of this formula and put them higher, and DFT didn't calculate them, so one may still be lower."]}, "run_times": {"this_property": ["HSE06 single point with band energies (14 atoms, 54 k-points, bands at 4 k-points): 61 s on 16 vCPUs (AMD EPYC).", "r²SCAN single point with independent-particle optics (14 atoms, 4×4×4 k-mesh, 149 bands, k·p interpolation between the k-points): 51 s on 4 vCPUs (AMD EPYC).", "r²SCAN single point with independent-particle optics (14 atoms, 4×4×4 k-mesh, 1 k-point for the optics, 24 empty bands): 18 s on 4 vCPUs (AMD EPYC).", "Together these used 21 vCPU-minutes."]}}